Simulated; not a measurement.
{"material": "Li2Ca", "space_group": "Fd-3m (227)", "method": "Plane-wave PAW DFT in our DFT code, on a perfect, fully ordered crystal, which may really be disordered, or stable only at another pressure or temperature. The main method, r²SCAN, relaxed it at 0 K within its space group, and searched its primitive cell for a lower electronic or magnetic state. Its Fermi surface is in r²SCAN, PBEsol, LAK (the meta-GGA of Lebeda, Aschebrock and Kümmel) and HSE06, all from that structure and any moments, with no further search. Spin–orbit coupling is left out unless it's named. The interpolated bands were cut into sheets at a row of energies, for a thermal mean at 295 K, and Chambers's formula was summed over the electrons' semiclassical orbits on them, without magnetic breakdown. Except in any section on phonons, the scattering isn't calculated. Every state is assumed to have either the same mean free path λ or the same relaxation time, whose size then cancels from the weak-field Hall coefficient. In r²SCAN, PBEsol, LAK and HSE06 the sheets are the program's coarser ones, since the run with the usual ones failed. The Hall tensors for assumed scattering in r²SCAN, PBEsol, LAK and HSE06, at 295 K, and any bands' parts of them, come instead from further runs, in which our own code summed the weak-field limit of Chambers's formula over the sheets' triangles, with no orbits. Those sheets were cut at the usual accuracy, though in r²SCAN, PBEsol, LAK and HSE06 without the program's optional refinement.", "definitions": "The Hall tensor R is that of E = (R B) × J, and is negative for electrons. Its mean is a third of its trace. The Hall density is 1/|eR|, from that mean, and counts the carriers only for a single round pocket. ρλ is the resistivity times an equal path, and its mean is that of the mean conductivity. The Hall mobility is the size of the mean R over the mean resistivity, so in an anisotropic metal it mixes directions. It's left out where the anisotropy is extreme, or puts it above the mobility for every choice of axes. The ballistic conductance is per area of the named plane. x lies along a, y in the plane of a and b, and z at right angles to both.", "tests": "Our tests, as shares of a Hall tensor's largest component (or of 0.5e-10 m³/C, if that is more), for assumed scattering: in the main method, finer meshes and sheets moved about 4,000 metals' tensors at 0 K by a median 0.3%, about one in 100 by over 10%, and the worst by 56%. Our own sum over the triangles stands in for the orbits where the usual sheets failed, where ρλ differs over tenfold between directions, or where the tensors at 0 and 295 K lie very far apart. In PBEsol, VASP with BoltzTraP2 repeated 131 cells of up to 8 atoms within a median 2.5% for equal paths and 5% for equal times, though a tenth were over about 20% off, and the worst 73%. The finer settings moved the mean transverse magnetoresistance at 100 T nm by a median 0.3% of itself and up to 20%, where it's over 0.001%. HSE06's k-mesh is twice as coarse as the others', and neither it nor the phonons' meshes were tested.", "lab_check": "Our Hall coefficients missed their lab check, which was fixed beforehand for equal paths. In 15 nonmagnetic compounds at room temperature, two of them silicides and none an aluminide, the main method's differed from the measured ones by a median 59%, with one sign wrong, and 5 of 14 elements' signs were wrong too. For equal times the compounds' differed by 57%, with no sign wrong. With the phonons' own scattering they differed by 39%, with no sign wrong, in the 14 that gave a value. Most of the measurements are of films or were read off figures, and three doubtful ones were left out. Other studies of three of our worst misses, which we looked for only afterwards, differ from those used by up to tenfold and lie nearer to ours, so these figures may overstate our errors up to twofold.", "series": ["Crystals in Fd-3m with 2 Ca and 4 X in the primitive cell: Hall coefficients"], "doubts": ["Some of these results are doubtful; see the notes after them."], "with_the_phonons'_scattering": "Its phonons weren't calculated, so its stability is unchecked too.", "Hall_coefficient_at_295_K_for_assumed_scattering_1e-10_m3_C": {"r²SCAN": {"equal_mean_free_paths": -1.39, "equal_relaxation_times": -1.88}, "PBEsol": {"equal_mean_free_paths": -1.42, "equal_relaxation_times": -1.64}, "LAK": {"equal_mean_free_paths": -1.37, "equal_relaxation_times": -1.8}, "HSE06": {"equal_mean_free_paths": -1.39, "equal_relaxation_times": -1.69}}, "its_mean_for_equal_paths": {"sign": "All 4 methods with a value have it negative, though they share that assumption.", "range_across_methods_1e-10_m3_C": 0.05, "as_percent_of_their_mean_size": 3.6}, "from_that_mean": {"r²SCAN": {"sign": "as of electrons", "Hall_density_1e22_per_cm3": 4.5, "Hall_density_per_atom": 1.28, "Hall_mobility_for_each_nm_of_path_cm2_V_s": 1.25}, "PBEsol": {"sign": "as of electrons", "Hall_density_1e22_per_cm3": 4.41, "Hall_density_per_atom": 1.26, "Hall_mobility_for_each_nm_of_path_cm2_V_s": 1.26}, "LAK": {"sign": "as of electrons", "Hall_density_1e22_per_cm3": 4.56, "Hall_density_per_atom": 1.3, "Hall_mobility_for_each_nm_of_path_cm2_V_s": 1.23}, "HSE06": {"sign": "as of electrons", "Hall_density_1e22_per_cm3": 4.5, "Hall_density_per_atom": 1.28, "Hall_mobility_for_each_nm_of_path_cm2_V_s": 1.28}}, "by_band_in_r²SCAN_for_equal_paths": {"about": "The bands near the Fermi level, upwards in energy, but for those with next to no part. Two that a screw axis sticks together on a face of the zone count as one.", "bands": [{"percent_of_the_conductivity": 1.6, "part_of_the_mean_Hall_coefficient_1e-10_m3_C": 0.236}, {"percent_of_the_conductivity": 13.6, "part_of_the_mean_Hall_coefficient_1e-10_m3_C": 1.24}, {"percent_of_the_conductivity": 29.5, "part_of_the_mean_Hall_coefficient_1e-10_m3_C": 0.341}, {"percent_of_the_conductivity": 45.8, "part_of_the_mean_Hall_coefficient_1e-10_m3_C": -2.17}, {"percent_of_the_conductivity": 9.5, "part_of_the_mean_Hall_coefficient_1e-10_m3_C": -1.04}]}, "magnetoresistance": {"about": "The rise of the resistivity in a field, in % and to no finer than 0.001, for equal paths. It depends only on the field times the path. A mean is over fields and currents along x, y and z. These values have no lab check.", "transverse_mean": {"r²SCAN": {"100 T nm": 3.9, "1000 T nm": 70.0}, "PBEsol": {"100 T nm": 4.0, "1000 T nm": 69.0}, "LAK": {"100 T nm": 4.0, "1000 T nm": 71.0}, "HSE06": {"100 T nm": 4.2, "1000 T nm": 70.0}}, "longitudinal_mean": {"r²SCAN": {"100 T nm": 2.4, "1000 T nm": 35.0}, "PBEsol": {"100 T nm": 2.3, "1000 T nm": 34.0}, "LAK": {"100 T nm": 2.4, "1000 T nm": 36.0}, "HSE06": {"100 T nm": 2.5, "1000 T nm": 36.0}}}, "Fermi_surface": {"r²SCAN": {"rho_lambda_1e-16_ohm_m2": 11.1, "mean_speed_1e5_m_s": 7.23, "ballistic_conductance_1e15_S_m2": {"(001)": 0.676, "(110)": 0.678, "(111)": 0.663}}, "PBEsol": {"rho_lambda_1e-16_ohm_m2": 11.2, "mean_speed_1e5_m_s": 6.27, "ballistic_conductance_1e15_S_m2": {"(001)": 0.67, "(110)": 0.675, "(111)": 0.657}}, "LAK": {"rho_lambda_1e-16_ohm_m2": 11.2, "mean_speed_1e5_m_s": 7.61, "ballistic_conductance_1e15_S_m2": {"(001)": 0.675, "(110)": 0.676, "(111)": 0.663}}, "HSE06": {"rho_lambda_1e-16_ohm_m2": 10.8, "mean_speed_1e5_m_s": 8.64, "ballistic_conductance_1e15_S_m2": {"(001)": 0.697, "(110)": 0.698, "(111)": 0.685}}}, "at_0_K": {"Hall_coefficient_1e-10_m3_C": {"r²SCAN": {"equal_mean_free_paths": -1.4, "equal_relaxation_times": -1.88}}, "largest_change_of_a_component_with_finer_meshes_and_sheets_in_r²SCAN": {"equal_mean_free_paths": {"1e-10_m3_C": 0.002, "percent_of_the_largest_component": 0.2}, "equal_relaxation_times": {"1e-10_m3_C": 0.003, "percent_of_the_largest_component": 0.1}}}, "copper_calculated_likewise": {"Hall_coefficient_at_295_K_1e-10_m3_C": {"with_the_phonons'_scattering": {"r²SCAN": -0.399, "PBEsol": -0.389, "RPBE": -0.477}, "equal_mean_free_paths": {"r²SCAN": -0.357, "PBEsol": -0.358, "LAK": -0.35, "HSE06": -0.375}, "equal_relaxation_times": {"r²SCAN": -0.452, "PBEsol": -0.453, "LAK": -0.444, "HSE06": -0.472}}, "transverse_magnetoresistance_at_100_T_nm_percent": {"r²SCAN": 0.027, "PBEsol": 0.027, "LAK": 0.027, "HSE06": 0.028}}, "structure_in_r²SCAN": {"conventional_cell": {"lengths_A": [8.8124, 8.8124, 8.8124], "angles_deg": [90.0, 90.0, 90.0]}, "primitive_vectors_A": [[0.0, 4.4062, 4.4062], [4.4062, 0.0, 4.4062], [4.4062, 4.4062, 0.0]], "fractional_sites": [["Li", 0.625, 0.625, 0.625], ["Li", 0.625, 0.625, 0.125], ["Li", 0.625, 0.125, 0.625], ["Li", 0.125, 0.625, 0.625], ["Ca", 0.0, 0.0, 0.0], ["Ca", 0.25, 0.25, 0.25]]}, "notes_on_the_results": {"doubts": ["In HSE06 the program warned of a possible lower state, with a gap or unpaired spins, though true metals can get that warning too. None was searched for."]}, "run_times": ["r²SCAN relaxation of the crystal, with a search for lower electronic states, in our DFT code (6 atoms): 23 s on 32 vCPUs (AMD EPYC).", "r²SCAN Fermi sheets at 295 K, with their orbits in a magnetic field, in our DFT code, in which at least one calculation stopped for want of memory: 23 s on 16 vCPUs (Intel Xeon).", "r²SCAN Fermi sheets at 295 K, with their orbits in a magnetic field, in our DFT code (6 atoms): 91 s on 16 vCPUs (Intel Xeon).", "r²SCAN Fermi sheets at 0 K, with their orbits in a magnetic field, in our DFT code, 2 runs (6 atoms): 40 to 71 s each on 16 vCPUs (AMD EPYC 9755, Intel Xeon).", "PBEsol Fermi sheets at 295 K, with their orbits in a magnetic field, in our DFT code, in which at least one calculation stopped for want of memory: 27 s on 16 vCPUs (Intel Xeon).", "PBEsol Fermi sheets at 295 K, with their orbits in a magnetic field, in our DFT code (6 atoms): 58 s on 16 vCPUs (Intel Xeon).", "LAK Fermi sheets at 295 K, with their orbits in a magnetic field, in our DFT code, in which at least one calculation stopped for want of memory: 23 s on 16 vCPUs (AMD EPYC 9755).", "LAK Fermi sheets at 295 K, with their orbits in a magnetic field, in our DFT code (6 atoms): 52 s on 16 vCPUs (Intel Xeon).", "HSE06 Fermi sheets at 295 K, with their orbits in a magnetic field, in our DFT code, in which at least one calculation stopped for want of memory: 49 s on 16 vCPUs (Intel Xeon).", "HSE06 Fermi sheets at 295 K, with their orbits in a magnetic field, in our DFT code (6 atoms): 72 s on 16 vCPUs (Intel Xeon).", "r²SCAN Fermi sheets at 295 K, for the sum over their triangles, in our DFT code (6 atoms): 72 s on 16 vCPUs (Intel Xeon).", "PBEsol Fermi sheets at 295 K, for the sum over their triangles, in our DFT code (6 atoms): 61 s on 16 vCPUs (Intel Xeon).", "LAK Fermi sheets at 295 K, for the sum over their triangles, in our DFT code (6 atoms): 104 s on 16 vCPUs (Intel Xeon).", "HSE06 Fermi sheets at 295 K, for the sum over their triangles, in our DFT code (6 atoms): 112 s on 16 vCPUs (Intel Xeon)."]}